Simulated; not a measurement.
{"formula": "CuZnF4", "space_group": "C2/c", "property": "electric field gradients and quadrupole couplings", "method": {"name": "r²SCAN+U (U = 3 eV on Cu)", "program": "dft", "known_error": "In our tests on 74 crystals, none a known magnet or with a U, 83 quadrupole couplings lay typically 10% from the measured ones, but small ones can be far off, and in four salts with nearly degenerate d orbitals Fe's Mössbauer splittings were mostly 1.6 to 3 times too large."}, "notes": ["The gradients are for atoms at rest. Vzz is the tensor's principal value of largest size. A coupling is the size of eQVzz/h, for the isotope's tabulated quadrupole moment Q (Stone, IAEA, INDC(NDS)-0833, 2021). A site's number counts its element's sites in the structure's order.", "The gradients are those of the magnetic state, whose order, uneven filling of the orbitals or slight distortion can give a site a gradient or an asymmetry that the structure's symmetry forbids. Where it makes a site's atoms differ, the largest is given. An NQR line leaves out the hyperfine field of that order, which would split it.", "The remaining notes are on the crystal's structure and ground state.", "In our tests on five chlorides and bromides, the gap in r²SCAN with a U was up to 1.5 eV too narrow. We have tested no fluoride, whose gap may be several eV too narrow.", "r²SCAN+U can choose the wrong magnetic order, or give one to a crystal that really has none."], "caution": "Some of these results are doubtful; see the notes after them.", "values": {"sites": {"Cu": {"Vzz_1e21_V_per_m2": -18.7, "asymmetry": 0.08, "Vzz_axis": "at 89° to its shortest bond (to F)", "isotope": "63Cu", "quadrupole_coupling_size_MHz": 99.6, "highest_NQR_line_MHz": 49.9}, "Zn": {"Vzz_1e21_V_per_m2": -3.37, "asymmetry": 0.56, "isotope": "67Zn", "quadrupole_coupling_size_MHz": 9.95, "highest_NQR_line_MHz": 2.83}, "F1": {"Vzz_1e21_V_per_m2": -8.73, "asymmetry": 0.99}, "F2": {"Vzz_1e21_V_per_m2": 9.6, "asymmetry": 0.67}}}, "structure": {"cell": {"a": 10.909, "b": 5.51, "c": 4.904, "beta": 112.86}, "sites": [["Cu", "4c", 0.25, 0.25, 0], ["Zn", "4e", 0, 0.1983, 0.25], ["F", "8f", 0.1077, 0.1052, 0.6779], ["F", "8f", 0.1357, 0.3842, 0.1736]], "relaxed_in": "r²SCAN+U (U = 3 eV on Cu)", "starting_structure": "a calculated one from the Alexandria database"}, "ground_state": {"method": "r²SCAN+U", "program": "dft", "energy_above_hull_meV_per_atom": 34, "magnetic_order": "antiferromagnetic"}, "notes_on_the_results": {"notes": ["Among the atoms of Cu, Vzz lies along 2 different directions.", "By Löwdin's projections, Cu's d orbitals hold 9.16 electrons, and dxy + dx²−y² − (dxz + dyz)/2 − dz² is −0.77, with z along the axis of Vzz. These counts move charge from anions to cations, so they compare only between sites with like neighbours, and to about 0.03 electron. A positive imbalance makes Vzz more positive, but uneven p orbitals, which aren't counted, often outweigh it.", "Where the asymmetry is near 1, Vzz's sign and axis say little.", "The remaining notes are on the crystal's structure and ground state.", "The electrons with a U may settle in several states, and this is the lowest that a search found in this cell."]}, "run_times": {"this_property": ["r²SCAN+U single point with electric field gradients (24 atoms, 150 k-points, spin-polarised): 45 s on 16 vCPUs (AMD EPYC).", "r²SCAN+U single point (24 atoms, 150 k-points, spin-polarised): 60 s on 16 vCPUs (AMD EPYC).", "Together these used 28 vCPU-minutes."]}}